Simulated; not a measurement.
{"formula": "La2Rh5InB2", "space_group": "P4/mbm", "property": "plasma frequency and Fermi velocity", "method": {"name": "r²SCAN", "program": "The DFT code and BoltzTraP2 26.3.1", "known_error": "In our tests on 28 metals, its plasma frequencies missed the measured ones by 13% in the median and were mostly too high, most of all in the magnets Fe and FeSn, at 1.7 and 2.6 times the measured."}, "notes": ["BoltzTraP2 interpolated the bands from 190 irreducible k-points. The sums over the Fermi surface are at 300 K, without spin–orbit coupling. The plasma frequency is Drude's, unscreened. All electrons are taken to have one mean free path λ, which isn't calculated. Correlations that make electrons heavier are left out."], "structure": {"cell": {"a": 9.864, "c": 3.256}, "sites": [["La", "4g", 0.1776, 0.6776, 0], ["Rh", "2c", 0, 0.5, 0.5], ["Rh", "8j", 0.0702, 0.2319, 0.5], ["In", "2a", 0, 0, 0], ["B", "4g", 0.381, 0.881, 0]], "relaxed_in": "r²SCAN", "starting_structure": "a calculated one from the Alexandria database"}, "values": {"plasma_frequency_eV": 4.17, "rms_fermi_velocity_1e5_m_per_s": 5.34, "resistivity_times_mean_free_path_1e-16_ohm_m2": 15.8, "lowest_plasma_frequency_eV": 3.69, "highest_plasma_frequency_eV": 4.99, "resistivity_times_mean_free_path_along_best_axis_1e-16_ohm_m2": 10.1, "resistivity_times_mean_free_path_along_worst_axis_1e-16_ohm_m2": 22.1}, "ground_state": {"method": "r²SCAN", "program": "dft", "energy_above_hull_meV_per_atom": 32, "magnetic_order": "none"}, "notes_on_the_results": {"notes": ["The plasma frequency is 3.69 eV in the ab plane and 4.99 along c, with a root mean square of 4.17. On their own k-mesh, these sums have 0.37 states per eV and atom at the Fermi level.", "The resistivity times λ is 22.1 × 10⁻¹⁶ Ω m² in the ab plane and 10.1 along c, with a harmonic mean of 15.8."]}, "run_times": {"this_property": ["r²SCAN single point with band energies, 5 runs (20 atoms, 144 k-points): from 8 s (bands at 36 k-points) to 57 s (bands at 320 k-points) on 16 vCPUs, summing to 2.8 min.", "BoltzTraP2, band interpolation and Boltzmann transport, 3 runs (20 atoms, 11 bands): from 5 s (36 irreducible k-points) to 7 s (84 irreducible k-points) on 4 vCPUs (AMD EPYC), summing to 18 s.", "Together these used 45 vCPU-minutes."]}}